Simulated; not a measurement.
{"formula": "Ni4Pd5Ag", "space_group": "P4/mmm", "property": "magnetic ground state among collinear orders", "method": {"name": "r²SCAN", "program": "dft", "known_error": "On metals of V to Ni other than oxides and halides in our tests, it told rightly whether a magnet has a net moment or is an antiferromagnet in 82 of 96, made strong magnets' net moments 14% too large on average, and gave moments to 13 of 22 that have no magnetic order. Its competing phases and elements may have used any of our builds. Put on one zero, their energies agreed within 0.13 meV per atom in nine of ten, but about one magnetic run in fifty ended in another state."}, "notes": ["The moments are spins alone, and a site's is that within a sphere whose radius is about 0.4 of its atom's shortest bond.", "A label such as Ni1 counts that element's sites, in the structure's order.", "Moments that are too large can reverse the polarisation's sign, as they do in iron.", "In our tests r²SCAN made most magnetic metals' net moments too large, a few by over half. A weak moment can be several times too large, and even a large one may not be real."], "caution": "Some of these results are doubtful; see the notes after them.", "values": {"magnetic_order": "ferromagnetic", "kind_of_order_is_decided_in_this_method": false, "net_moment_μB_per_formula_unit": 5.04, "magnetisation_T": 0.43, "site_moments_μB": {"Ni1": 0.98, "Ni2": 1.0, "Pd1": 0.33, "Pd2": 0.34, "Pd3": 0.23}, "spin_polarisation_at_fermi_level_percent": -73, "list_of_orders": [{"order": "parallel spins", "energy_meV_per_magnetic_atom": 0}, {"order": "spins opposed in none of the Ni1–Ni1 pairs at 2.73 Å, none at 3.48 Å, none of the Ni1–Ni2 pairs at 3.50 Å and all of the Ni2–Ni2 pairs at 7.68 Å", "energy_meV_per_magnetic_atom": 6.0}, {"order": "spins opposed in none of the Ni1–Ni1 pairs at 2.73 Å, all at 3.48 Å, none of the Ni1–Ni2 pairs at 3.50 Å and none of the Ni2–Ni2 pairs at 7.68 Å", "energy_meV_per_magnetic_atom": 27}]}, "structure": {"cell": {"a": 2.73, "c": 18.162}, "sites": [["Ni", "2g", 0, 0, 0.0959], ["Ni", "2g", 0, 0, 0.2886], ["Pd", "1c", 0.5, 0.5, 0], ["Pd", "2h", 0.5, 0.5, 0.1927], ["Pd", "2h", 0.5, 0.5, 0.3829], ["Ag", "1b", 0, 0, 0.5]], "relaxed_in": "r²SCAN", "starting_structure": "a calculated one from the Alexandria database"}, "ground_state": {"method": "r²SCAN", "program": "dft", "energy_above_hull_meV_per_atom": 48}, "notes_on_the_results": {"notes": ["By their coarse meshes of k-points, the list's energies can be several meV off.", "The polarisation is averaged over about 0.1 eV, and is negative since it favours the minority spin.", "The magnetic order is undecided, since the lowest states are too close to rank with confidence. One of them has opposed spins and no net moment, and the values are for another.", "This is the lowest state found from 27 collinear starts. The list's distances and energies, per Ni, are from rougher runs with fewer k-points, on the structure relaxed from parallel spins. With the full k-points, and relaxed only where that promised a gain, the best other state lies within 0.1 meV per Ni of it. The list leaves out further states, from +27 up."]}}